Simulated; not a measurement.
{"formula": "Th6RuTe2", "space_group": "P-62m", "property": "relaxed structure and formation energy", "method": {"name": "r²SCAN+rVV10", "program": "our DFT code"}, "notes": ["A learned potential took the relaxation's first steps, and DFT finished it. No distortion of lower symmetry was looked for, except any that an order of spins or orbitals brings, so the crystal may be unstable against one.", "The values with spin–orbit coupling rest on a further run, with no atom moved. All the others leave it out. In our tests on ThN and ThTe, the coupling raised the formation energy by 0.01 eV per atom in our DFT code, but by 0.06 and 0.03 in VASP.", "The hull is built from a list of measured and predicted phases of these elements, in the same method. Most of those were relaxed by a learned potential and then loosely by DFT, which in a few left the potential's cell as it was.", "In our tests the cohesive energies of 22 transition metals missed by 0.4 eV per atom on average, and a compound carries its elements' errors in proportion.", "In our tests the cohesive energies of Th to Cm missed by up to 1 eV per atom.", "The states at the Fermi level are averaged over about 0.1 eV.", "A label such as Th1 counts that element's sites, in the structure's order.", "The formation energy is relative to fcc Th, hcp Ru and trigonal Te.", "Our list of phases has no other structure of this formula, so none was compared.", "Thorium has no stable isotope, so this crystal is radioactive."], "values": {"formation_energy_eV_per_atom": -0.714, "energy_above_hull_meV_per_atom": 12, "cohesive_energy_eV_per_atom": 6.25, "band_gap_eV": 0.0, "states_at_fermi_level_per_eV_per_atom": 1.02, "unenhanced_sommerfeld_coefficient_mJ_per_K2_per_mol_of_atoms": 2.41, "density_g_per_cm3": 11.33, "volume_Å3_per_atom": 28.47, "magnetic_order": "none", "formation_energy_with_spin_orbit_eV_per_atom": -0.716, "band_gap_with_spin_orbit_eV": 0.0, "states_at_fermi_level_with_spin_orbit_per_eV_per_atom": 0.98, "dimensions_of_bonding": 3, "is_polar": false, "nearest_neighbours_Å": {"Th–Ru": 2.87, "Th–Te": 3.26}, "neighbours": {"Th1": "4 Te at 3.26 Å, 8 Th (2 at 3.55, 4 at 3.72 and 2 at 3.87 Å) and 1 Ru at 3.65 Å", "Th2": "2 Ru at 2.87 Å (85° apart), 2 Te at 3.38 Å and 10 Th at 3.55 to 3.87 Å", "Ru": "9 Th (6 at 2.87 and 3 at 3.65 Å)", "Te": "9 Th (6 at 3.26 and 3 at 3.38 Å)"}, "shortest_distances_of_other_pairs_Å": {"Ru–Ru": 3.87}, "lowest_mixture_of_other_formulas": [{"formula": "Th3RuTe2", "space_group": "C2/m", "share_of_atoms": 0.667, "formation_energy_eV_per_atom": -1.09, "structure_is_from": "Alexandria"}, {"formula": "Th", "share_of_atoms": 0.333}], "energy_above_that_mixture_meV_per_atom": 12}, "structure": {"cell": {"a": 8.743, "c": 3.871}, "sites": [["Th", "3f", 0.4174, 0, 0], ["Th", "3g", 0.7576, 0, 0.5], ["Ru", "1a", 0, 0, 0], ["Te", "2d", "1/3", "2/3", 0.5]], "relaxed_in": "r²SCAN+rVV10", "before_relaxation": {"source": "a calculated one from the Alexandria database", "space_group": "P-62m", "cell": {"a": 8.768, "c": 3.891}, "sites": [["Th", "3f", 0.4169, 0, 0], ["Th", "3g", 0.7562, 0, 0.5], ["Ru", "1a", 0, 0, 0], ["Te", "2d", "1/3", "2/3", 0.5]]}}, "notes_on_the_results": {"notes": ["Through its 4 Te, Th1 shares edges with 8 Th, and corners with 16 Th (Th–Te–Th 68 to 144°). Through its 2 Te, Th2 shares edges with 2 Th, and corners with 12 Th (Th–Te–Th 68 to 144°). That count leaves out Ru.", "The relaxed crystal is itself among the listed phases, one from Alexandria.", "No lower state came from starting with parallel or opposed spins."], "on_the_method": {"known_error": "On compounds with a large volume per atom in our tests, it missed measured formation enthalpies by 0.06 eV per atom and volumes by 1.7% on average. Its competing phases and elements may have used any of our builds. Put on one zero, their energies agreed within 0.13 meV per atom in nine of ten, but about one magnetic run in fifty ended in another state."}}, "run_times": {"relaxation_and_ground_state": ["The learned potential PET-MAD, first guess at the structure, which DFT may not use (9 atoms): 12 s on 4 vCPUs (AMD EPYC).", "Our DFT code, r²SCAN+rVV10 single point, 8 runs (9 atoms): from 8 s (144 k-points, light settings) to 24 s (54 k-points, spin-polarised) on 4 vCPUs (AMD EPYC), summing to 2.1 min.", "Our DFT code, r²SCAN+rVV10 single point, 4 runs (spin-polarised, light settings): from 8 s (9 atoms, 144 k-points) to 23 s (18 atoms, 72 k-points) on 16 vCPUs (AMD EPYC), summing to 56 s.", "Our DFT code, r²SCAN+rVV10 relaxation (9 atoms, 250 k-points, 6 steps): 9 s on 16 vCPUs (AMD EPYC).", "Our DFT code, r²SCAN+rVV10 single point with band energies (9 atoms, 250 k-points, bands at 108 k-points): 10 s on 16 vCPUs (AMD EPYC).", "Our DFT code, r²SCAN+rVV10 single point with density of states (9 atoms, 128 k-points, 1,024-point k-mesh for the density of states): 8 s on 16 vCPUs (AMD EPYC).", "Our DFT code, r²SCAN+rVV10+SOC single point with density of states (9 atoms, 128 k-points, 1,024-point k-mesh for the density of states): 29 s on 16 vCPUs (AMD EPYC).", "Together these used 39 vCPU-minutes."]}}